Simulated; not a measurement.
{"property": "energy of a planar fault", "host": "Si", "host_structure": "hexagonal-diamond", "fault": "I2 stacking fault on (0 0 0 1)", "series": ["The I2 stacking fault on (0 0 0 1) in hexagonal-diamond crystals", "Planar faults in hexagonal-diamond Si"], "definition": "The energy is the excess over the perfect crystal, for each unit of the fault's area. A negative energy means that the faulted crystal lies below the perfect one.", "method": "r²SCAN, with plane waves and PAW, in a periodic cell of 32 atoms with no vacuum, and one fault in its 51 Å. The stacking defines the structure, so none was searched for. The atoms and the cell relaxed along the normal, keeping the threefold symmetry. The plane waves faded out smoothly about a cutoff of 300 eV, with Gaussian smearing of 0.01 eV, and energies are taken to zero width. It was relaxed on 7×7×1 (generalised) k-points, and its energy is on 12×12×1. The DFT code's search for lower electronic states ran on each final structure, and included magnetic ones. HSE06, PBEsol and LDA repeated it as single points on r²SCAN's structures, at 300, 300 and 300 eV. The structures were scaled by 0.998 for PBEsol and 0.992 for LDA, which brings the pure host to that functional's own volume. HSE06 took the coarser mesh, and its energies add r²SCAN's change from that to the finer one. TASK gave band edges alone. There is no spin–orbit coupling, and no vibration or temperature. Neighbours are listed out to 2.87 Å, or to 1.22 times the nearest one's distance if that is more.", "known_errors": "Against measured intrinsic, I2 and single Shockley faults in 20 semiconductors, the median error was 10% (6 mJ/m²) in r²SCAN, 11% in HSE06, 18% in PBEsol and 29% in LDA. r²SCAN missed by a factor of 1.7 to 4.6 in ZnO, where it was low, and in GaN, InN, BeO, ZnS and ZnSe, where it was high. Other stackings' energies weren't checked. Cells half as long again moved 14 faults' energies by 1.2 mJ/m² (0.5%) on average, and at most by 9 (2.5%).", "fault_energy_mJ_per_m2": {"r2SCAN": -75.2, "HSE06": -70.9, "PBEsol": -60.6, "LDA": -63.6}, "agreement": "The methods agree on the sign. They span 14.6, or 22% of their mean size.", "beyond_DFT": {"about": "The random-phase approximation on r²SCAN's orbitals, in the DFT code, for unrelaxed and evenly spaced layers in a cell of 16 atoms, on 9×9×2 k-points, at 570 eV with screening to 300. The estimate adds its difference from r²SCAN there to r²SCAN's relaxed energy. On 19 measured faults such estimates had a median error of 16% (4 mJ/m²), against about 10% for r²SCAN.", "in_that_cell_mJ_per_m2": {"r2SCAN": -71.5, "RPA": -72.2}, "RPA_estimate_mJ_per_m2": -75.9}, "band_edges": {"about": "These are one-electron levels of the repeated cell, with no exciton. Each shift is from the perfect crystal's edge, aligned by the atoms' potentials midway between faults, and a narrowing over the gap means that the bands overlap. r²SCAN looked for the edges at the crystal's valleys and along lines of the plane's zone, and the other functionals took its best k-points, which are in the cell's first two reciprocal vectors. A share is a level's within 7 Å of a fault's middle, where 31% of the atoms lie. A level that the fault binds weakly or repels depends on the faults' spacing. A shift away from the gap comes from the repetition, and a lone fault has none. Against 12 measured falls of an exciton's energy at stacking faults, HSE06's narrowing had a median error of 23% (0.03 eV). It was within 15% for six of seven faults in 4H-SiC and 78% too large for the (4,1) fault, and 31 to 52% too small in GaN, ZnO and GaAs. Other boundaries' levels weren't checked. Cells half as long again moved five narrowings by 0.02 eV (14%) on average, and more than doubled 3C-SiC's, which is polar.", "HSE06": {"perfect_gap_eV": 0.97, "narrowing_eV": -0.019, "last_filled_level": {"shift_eV": -0.019, "share_near_a_fault": 0.12, "k_in_the_plane": [0.0, 0.0]}, "first_empty_level": {"shift_eV": 0.001, "share_near_a_fault": 0.29, "k_in_the_plane": [0.5, 0.0]}}, "r2SCAN": {"perfect_gap_eV": 0.612, "narrowing_eV": -0.019, "last_filled_level": {"shift_eV": -0.018, "share_near_a_fault": 0.13, "k_in_the_plane": [0.0, 0.0]}, "first_empty_level": {"shift_eV": 0.001, "share_near_a_fault": 0.28, "k_in_the_plane": [0.5, 0.0]}}, "TASK": {"perfect_gap_eV": 0.874, "narrowing_eV": -0.021, "last_filled_level": {"shift_eV": -0.02, "share_near_a_fault": 0.14, "k_in_the_plane": [0.0, 0.0]}, "first_empty_level": {"shift_eV": 0.001, "share_near_a_fault": 0.28, "k_in_the_plane": [0.5, 0.0]}}, "agreement_on_the_narrowing": "The methods agree on the sign. They span 0.002, or 10% of their mean size."}, "at_the_fault_r2SCAN": {"energy_for_each_cell_of_the_plane_meV": -59.7, "area_of_that_cell_ang2": 12.72, "on_the_coarser_mesh_mJ_per_m2": -76.5, "expansion_along_the_normal_ang": -0.051, "before_relaxing_mJ_per_m2": -70.9, "layers_by_cubic_or_hexagonal_stacking": "hhhhhhhcchhhhhhh", "nearest_inequivalent_atoms": [{"element": "Si", "height_ang": -3.55, "stacking": "hexagonal", "neighbours_ang": "3 Si at 2.351, 1 Si at 2.373", "bader_charge_e": -0.01}, {"element": "Si", "height_ang": -2.75, "stacking": "cubic", "neighbours_ang": "4 Si at 2.352", "bader_charge_e": 0.01}, {"element": "Si", "height_ang": -0.4, "stacking": "cubic", "neighbours_ang": "3 Si at 2.350, 1 Si at 2.355", "bader_charge_e": 0.0}]}, "perfect_crystal_r2SCAN": {"space_group": "P6_3/mmc (194)", "unstrained_cell_to_which_the_indices_refer": {"a_ang": 3.832, "b_ang": 3.832, "c_ang": 6.342, "alpha": 90.0, "beta": 90.0, "gamma": 120.0}, "bulk_modulus_at_fixed_shape_and_sites_GPa": 97, "unstrained_gap_eV": 0.61, "atoms": [{"element": "Si", "neighbours_ang": "3 Si at 2.353, 1 Si at 2.371", "bader_charge_e": 0.0}]}, "structure_r2SCAN": {"space_group": "R-3m (166)", "cell_ang": [[3.832, 0.0, 0.0], [1.916, 3.319, 0.0], [-1.916, -1.106, 50.689]], "atoms_ang": ["Si 0.000 0.000 0.025", "Si 0.000 0.000 2.397", "Si 1.916 1.106 3.196", "Si 1.916 1.106 5.568", "Si 0.000 0.000 6.368", "Si 0.000 0.000 8.739", "Si 1.916 1.106 9.539", "Si 1.916 1.106 11.910", "Si 0.000 0.000 12.710", "Si 0.000 0.000 15.081", "Si 1.916 1.106 15.881", "Si 1.916 1.106 18.252", "Si 0.000 0.000 19.051", "Si 0.000 0.000 21.424", "Si 1.916 1.106 22.220", "Si 1.916 1.106 24.574", "Si 3.832 2.213 25.365", "Si 3.832 2.213 27.720", "Si 0.000 0.000 28.516", "Si 0.000 0.000 30.889", "Si 3.832 2.213 31.688", "Si 3.832 2.213 34.059", "Si 0.000 0.000 34.859", "Si 0.000 0.000 37.230", "Si 3.832 2.213 38.030", "Si 3.832 2.213 40.401", "Si 0.000 0.000 41.201", "Si 0.000 0.000 43.572", "Si 3.832 2.213 44.372", "Si 3.832 2.213 46.743", "Si 0.000 0.000 47.543", "Si 0.000 0.000 49.914"]}, "run_times": ["r²SCAN relaxation of the perfect crystal, in the DFT code (4 atoms): 8 s on 8 vCPUs (AMD EPYC).", "r²SCAN relaxation of a fault, with single points of it and of the perfect crystal, in the DFT code (32 atoms): 136 s on 16 vCPUs (Intel Xeon 6975P-C).", "HSE06 single points on r²SCAN's structures, in the DFT code (32 atoms): 154 s on 16 vCPUs (Intel Xeon 6975P-C).", "PBEsol search for the perfect crystal's volume, in the DFT code (4 atoms): 22 s on 8 vCPUs (Intel Xeon).", "PBEsol single points on r²SCAN's structures, in the DFT code (32 atoms): 97 s on 16 vCPUs (Intel Xeon).", "LDA search for the perfect crystal's volume, in the DFT code (4 atoms): 8 s on 8 vCPUs (Intel Xeon).", "LDA single points on r²SCAN's structures, in the DFT code (32 atoms): 71 s on 16 vCPUs (AMD EPYC 9755).", "TASK single points on r²SCAN's structures, in the DFT code (32 atoms): 248 s on 16 vCPUs (AMD EPYC 9755).", "r²SCAN single points with the RPA's energy, on short unrelaxed cells, in the DFT code (16 atoms): 860 s on 32 vCPUs (Intel Xeon)."]}